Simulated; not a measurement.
{"formula": "FeSnF4", "space_group": "P-1", "property": "surface energy and band edges", "of": {"face": "(1 0 0)", "terminations": ["F, with Fe at 0.62 Å beneath it as cut", "SnF, with F at 0.27 Å beneath it as cut"]}, "method": {"name": "r²SCAN+U (U = 2.5 eV on Fe) on a slab, with HSE06 for the band edges that are marked so", "program": "dft", "known_error": "Magnets with a gap are untested, and on ten faces of other crystals ionisation energies were on average 0.8 eV too low in r²SCAN and 0.4 eV off in HSE06, and up to 1.7 and 1.1 too low. No slab in those tests had a U."}, "notes": ["The slab was started in the crystal's magnetic order, and no other was tried at the face.", "The moments are sizes, for each element's outermost atoms, however deep those lie. Each is within a sphere whose radius is about 0.4 of its atom's shortest bond, so a change in that bond at the face changes the value by that alone.", "The slab's two sides differ, so its energy and stress are their means, and any pair of numbers is in the order of the terminations.", "The slab is bare and stoichiometric. A learned potential (PET-OMat) chose its cut and starting positions, from which r²SCAN+U relaxed it, with its middle held. A reconstruction may have been missed.", "The values leave out spin–orbit coupling.", "The remaining notes are on the crystal's structure and ground state.", "In our tests on five chlorides and bromides, the gap in r²SCAN with a U was up to 1.5 eV too narrow. We have tested no fluoride, whose gap may be several eV too narrow.", "r²SCAN+U can choose the wrong magnetic order, or give one to a crystal that really has none."], "caution": "Some of these results are doubtful; see the notes after them.", "values": {"mean_surface_energy_J_per_m2": 0.35, "ionisation_energy_eV": [5.34, 4.93], "electron_affinity_eV": [2.84, 2.43], "ionisation_energy_hse06_eV": [5.53, 5.1], "electron_affinity_hse06_eV": [2.51, 2.08], "mean_tensile_surface_stress_averaged_over_directions_N_per_m": -0.4, "outer_atoms_move_out_from_slab_middle_A": [{"F": -0.38}, {"Sn": 0.07, "F": 0.03}], "moment_within_spheres_of_topmost_atoms_μB": [{"Fe": 3.35}, {"Fe": 3.39}], "their_moment_within_spheres_in_the_crystal_μB": [{"Fe": 3.42}, {"Fe": 3.45}]}, "structure": {"cell": {"a": 5.11, "b": 5.433, "c": 6.808, "alpha": 71.26, "beta": 69.96, "gamma": 89.39}, "sites": [["Fe", "1a", 0, 0, 0], ["Fe", "1e", 0.5, 0.5, 0], ["Sn", "2i", 0.2339, 0.7371, 0.5365], ["F", "2i", 0.017, 0.9805, 0.3141], ["F", "2i", 0.1756, 0.4656, 0.3169], ["F", "2i", 0.2311, 0.349, 0.873], ["F", "2i", 0.3699, 0.8368, 0.8727]], "relaxed_in": "r²SCAN+U (U = 2.5 eV on Fe)", "starting_structure": "a calculated one from the Alexandria database", "slab": {"atoms": 120, "thickness_A": 23.9, "surface_cell": {"a": 5.43, "b": 12.94, "gamma": 94.7}}}, "ground_state": {"method": "r²SCAN+U", "program": "dft", "energy_above_hull_meV_per_atom": 19, "magnetic_order": "antiferromagnetic"}, "notes_on_the_results": {"notes": ["In HSE06 the crystal and the slab may have their open shells in different states, so its band edges are less sure.", "The cut breaks 8.6 Fe–F (2.11 to 2.18 Å) bonds per nm², besides 2.9 Sn–F (2.81 Å) contacts, for the two new faces together.", "In the slab's middle, the orbitals that have a U started from the crystal's own filling. Near its faces they went on from a thinner slab's, which had started from that too. The free atoms were slightly shaken. Some or all of the outer Fe ions ended in another filling than the crystal's. The outer ions' other fillings weren't searched, and one may lie lower.", "Another cut of this face gives 0.36 J/m²."]}, "run_times": {"this_property": ["The learned potential PET-OMat, first guess at the structure, which DFT may not use (24 atoms): 9 s on 4 vCPUs (AMD EPYC).", "The learned potential PET-OMat, screening and relaxations of candidate slabs, 4 runs: from 2.3 min (at most 96 atoms, 1 face) to 7.2 min (at most 96 atoms, 14 faces) on 16 vCPUs, summing to 17 min.", "r²SCAN+U relaxation in a fixed cell, 13 runs (spin-polarised): from 35 s (24 atoms, 48 k-points, 6 steps) to 18 min (72 atoms, 6 k-points, cell with vacuum, 8 steps) on 16 vCPUs, summing to 80 min.", "r²SCAN+U single point, 20 runs (spin-polarised): from 12 s (24 atoms, 48 k-points) to 7.5 min (120 atoms, 8 k-points, cell with vacuum) on 16 vCPUs, summing to 36 min.", "r²SCAN+U single point with band energies, 6 runs (spin-polarised): from 10 s (24 atoms, 24 k-points, bands at 1 k-point) to 19 min (120 atoms, 8 k-points, bands at 22 k-points, cell with vacuum) on 16 vCPUs, summing to 41 min.", "HSE06 single point with band energies (24 atoms, 24 k-points, bands at 3 k-points, spin-polarised): 41 s on 16 vCPUs (AMD EPYC).", "HSE06 single point, 4 runs (spin-polarised, cell with vacuum): from 16 min (24 atoms, 9 k-points) to 3.3 h (72 atoms, 3 k-points) on 16 vCPUs, summing to 7.2 h.", "HSE06 single point (72 atoms, 3 k-points, spin-polarised, cell with vacuum): 77 min on 32 vCPUs (AMD EPYC).", "HSE06 single point, with its SCF unconverged, 3 runs (72 atoms, 3 k-points, spin-polarised, cell with vacuum): 9.0 to 11 min each on 16 vCPUs (AMD EPYC), summing to 29 min.", "HSE06 single point, with its SCF unconverged (72 atoms, 3 k-points, spin-polarised, cell with vacuum): 12 min on 32 vCPUs (AMD EPYC).", "Together these used 218 vCPU-hours.", "These runs were for 5 cuts of its faces together."]}}